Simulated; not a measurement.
{"formula": "Ni7Pt", "space_group": "Fm-3m", "property": "orbital make-up of the electronic states", "method": {"name": "r²SCAN, with Löwdin's projections of the states", "program": "our DFT code", "known_error": "In our tests on 61 crystals, our DFT code and VASP agreed within 0.05 eV on a centre and 1 point on a share nine times in ten, but another choice of orbitals often changes a share by 10 to 60% of itself, and typically moves a centre by 0.1 eV, or by 0.3 for an early metal's d and 0.7 for a metal's p."}, "notes": ["Our DFT code projects the states on free atoms' orbitals, made orthogonal by Löwdin's method, and our own script averages over energy, so counts and shares are approximate.", "A shell's centre is the mean energy of the middle 80% of its filled states, over all its element's atoms, and its marks are the means around their 10% and 90% points. Its count includes its share of the bonds, so a formally empty shell has one too.", "Energies are from the Fermi level, and states are counted down to −12 eV. A shell may have gaps between its marks, so its centre is a mean and needn't be a level. Weight in a distant band can pull a mark far out, and the centre too.", "Densities of states are of both spins, and are converged to about 5%, except beside narrow peaks and in dips. Those at the Fermi level are averaged over about 0.1 eV, so beside a steep edge they take in its tail.", "The rest of the states lies in shells that aren't named, such as most elements' outer s, or in no orbital, as between the atoms. Most metals' empty p shells aren't projected on, so their neighbours' counts and shares take in part of that weight.", "These states are calculated without spin–orbit coupling, which would split Pt 5d.", "The remaining notes are on the crystal's structure and ground state.", "r²SCAN can give a metal moments that are too large, or that the real one lacks, and can choose the wrong order."], "structure": {"cell": {"a": 7.119}, "sites": [["Ni", "4a", 0, 0, 0], ["Ni", "24d", 0, 0.25, 0.25], ["Pt", "4b", 0.5, 0.5, 0.5]], "relaxed_in": "r²SCAN", "starting_structure": "a calculated one from the Alexandria database"}, "values": {"filled_shells": {"Ni 3d": {"electrons_per_atom": 8.8, "centre_eV": -2.24, "lower_mark_eV": -4.3, "upper_mark_eV": -0.7}, "Pt 5d": {"electrons_per_atom": 9.0, "centre_eV": -4.37, "lower_mark_eV": -6.0, "upper_mark_eV": -1.2}}, "states_at_the_fermi_level_per_eV_per_atom": 1.11, "mean_states_per_eV_per_atom_in_ranges_from_the_fermi_level": {"−1.5 to 0 eV": 1.77, "−0.3 to 0 eV": 1.1, "0 to 0.3 eV": 1.1, "0 to 1.5 eV": 0.67}, "shares_at_the_fermi_level_percent": {"Ni 3d": 88, "Pt 5d": 5, "the rest": 7}, "states_at_the_fermi_level_per_eV_per_atom_of_its_element": {"Ni 3d": 1.11, "Pt 5d": 0.44}}, "ground_state": {"method": "r²SCAN", "program": "our DFT code", "energy_above_hull_meV_per_atom": 10, "magnetic_order": "ferromagnetic"}, "notes_on_the_results": {"notes": ["Within 1.5 eV of the Fermi level the density of states, per eV and atom and averaged over about 0.1 eV, is highest (2.97) at −1.15 eV. Within 1.5 eV of the Fermi level it is lowest (0.28) at the upper end of that range."]}, "run_times": {"this_property": ["Our DFT code, r²SCAN single point with density of states (8 atoms, 9×9×9 k-mesh, 16×16×16 k-mesh for the density of states, spin-polarised): 16 s on 16 vCPUs (AMD EPYC)."]}}